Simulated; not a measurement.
{"formula": "CdAl4O7", "space_group": "C2/c", "property": "Seebeck coefficient against doping and temperature", "of": {"carriers": "holes"}, "method": {"name": "Boltzmann equation at a constant relaxation time, on r²SCAN's bands with spin–orbit coupling", "program": "The DFT code and BoltzTraP2 26.3.1", "known_error": "In our only tests with gaps over 1 eV in r²SCAN, on three oxides and TiCoSb, whose gaps reach 2.2 eV, it fell short of all 14 measured coefficients, typically by a third."}, "notes": ["BoltzTraP2 interpolated the bands from 154 k-points that symmetry leaves distinct, and misses further points near the edges by about 1 meV.", "Each mass is that of one parabolic band with as many holes and the same conductivity or Seebeck coefficient.", "While one sign of carrier conducts, the coefficient depends on how the relaxation time changes with energy, and not on its length. The second set of values has scattering in proportion to the density of states, which in doped crystals missed measurements by more, nearly always falling short, and sometimes had the wrong sign.", "The highest power factor is sought among the dopings of 10¹⁷ to 10²¹ per cm³ that give the coefficient the carriers' own sign, and leave the Fermi level within 0.5 eV of the gap.", "Doping only moves the Fermi level in the static crystal's bands, which is crude at 10²¹ per cm³. Phonon drag and polarons are left out, and whether the crystal can be so doped or so heated isn't calculated.", "The remaining notes are on the crystal's structure and ground state.", "The gap in r²SCAN is typically 20 to 30% too narrow, by our tests."], "caution": "Some of these results are doubtful; see the notes after them.", "values": {"net_doping_per_cm3": [1e+18, 1e+19, 1e+20, 1e+21], "seebeck_coefficient_microvolt_per_K": {"300 K": [691, 493, 293, 81], "600 K": [721, 522, 323, 111], "900 K": [737, 538, 339, 130]}, "seebeck_coefficient_with_scattering_by_density_of_states_microvolt_per_K": {"300 K": [723, 524, 326, 113], "600 K": [750, 552, 352, 134], "900 K": [755, 557, 357, 141]}, "seebeck_coefficient_by_axis_microvolt_per_K": {"best conducting": {"300 K": [692, 494, 294, 81], "600 K": [721, 522, 323, 110], "900 K": [736, 537, 337, 127]}, "second": {"300 K": [616, 417, 218, 54], "600 K": [719, 522, 328, 192], "900 K": [869, 672, 479, 321]}, "third": {"300 K": [595, 396, 194, -52], "600 K": [724, 528, 339, 329], "900 K": [981, 785, 594, 431]}}, "conductivity_over_relaxation_time_1e18_per_ohm_m_s": {"300 K": [0.013, 0.13, 1.3, 12], "600 K": [0.012, 0.12, 1.2, 11], "900 K": [0.011, 0.11, 1.1, 9.9]}, "conductivity_over_relaxation_time_by_axis_1e18_per_ohm_m_s": {"best conducting": {"300 K": [0.038, 0.38, 3.8, 36], "600 K": [0.036, 0.36, 3.6, 34], "900 K": [0.032, 0.32, 3.2, 29]}, "second": {"300 K": [0.00024, 0.0024, 0.022, 0.096], "600 K": [0.00015, 0.0015, 0.015, 0.13], "900 K": [0.00019, 0.0019, 0.019, 0.22]}, "third": {"300 K": [9e-05, 0.00089, 0.0079, 0.02], "600 K": [4.6e-05, 0.00045, 0.0043, 0.03], "900 K": [7.9e-05, 0.0008, 0.0081, 0.11]}}, "fermi_level_below_the_valence_band_top_eV": {"300 K": [-0.16, -0.1, -0.04, 0.06], "600 K": [-0.35, -0.23, -0.1, 0.05], "900 K": [-0.55, -0.37, -0.18, 0.03]}, "conductivity_mass_in_electron_masses": {"300 K": [2.2, 2.2, 2.2, 2.3], "600 K": [2.4, 2.4, 2.4, 2.5], "900 K": [2.6, 2.6, 2.6, 2.8]}, "seebeck_mass_in_electron_masses": {"300 K": [4.6, 4.6, 4.5, 2.8], "600 K": [2.9, 2.9, 2.8, 2.0], "900 K": [2.2, 2.2, 2.1, 1.7]}, "highest_power_factor_over_relaxation_time_1e10_W_per_m_K2_s": {"300 K": 14, "600 K": 19, "900 K": 20}, "doping_at_that_power_factor_per_cm3": {"300 K": 3e+20, "600 K": 4e+20, "900 K": 5e+20}, "seebeck_coefficient_at_that_power_factor_microvolt_per_K": {"300 K": 187, "600 K": 188, "900 K": 192}, "gap_of_these_bands_eV": 3.8}, "structure": {"cell": {"a": 12.629, "b": 8.854, "c": 5.417, "beta": 105.39}, "sites": [["Cd", "4e", 0, 0.2101, 0.25], ["Al", "8f", 0.1226, 0.4383, 0.7388], ["Al", "8f", 0.1578, 0.0835, 0.8159], ["O", "4e", 0, 0.4712, 0.25], ["O", "8f", 0.1144, 0.0652, 0.0963], ["O", "8f", 0.1162, 0.2504, 0.648], ["O", "8f", 0.1962, 0.4461, 0.0715]], "relaxed_in": "r²SCAN", "starting_structure": "a calculated one from the Materials Project"}, "ground_state": {"method": "r²SCAN", "program": "dft", "energy_above_hull_meV_per_atom": 20, "magnetic_order": "none"}, "notes_on_the_results": {"notes": ["The bands have a gap of 3.80 eV, against a gap of 3.80 eV without spin–orbit coupling.", "Within 0.3 eV of their top, the valence bands have maxima at Γ (one valley).", "The values without an axis are for grains of all orientations side by side. In so low a symmetry the axes are the conductivity's principal ones, which are found anew at each doping and temperature. It can conduct under 5% as well along the second and along the third as it does at best, so the coefficient there is of little use."]}, "run_times": {"this_property": ["r²SCAN+SOC single point with band energies, 3 runs (24 atoms, 36 k-points): from 14 s (bands at 12 k-points) to 63 s (bands at 130 k-points) on 16 vCPUs, summing to 1.7 min.", "BoltzTraP2, band interpolation and Boltzmann transport (24 atoms, 12 bands, 154 irreducible k-points): 5 s on 4 vCPUs (Intel Xeon).", "BoltzTraP2, band interpolation and search for valleys (24 atoms, 12 bands, 154 irreducible k-points): 2 s on 4 vCPUs (Intel Xeon).", "Together these used 27 vCPU-minutes."]}}